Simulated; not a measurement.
{"formula": "CuCr2O6", "space_group": "P-1", "property": "orbital make-up of the electronic states", "method": {"name": "r²SCAN+U (U = 3 eV on Cu and 1 eV on Cr), with Löwdin's projections of the states", "program": "our DFT code", "known_error": "In our tests on eleven compounds of Cr to Ni, VASP's U, which acts on other orbitals than our DFT code's, gave the d states 1 to 9 points more of the valence edge, in one made the lowest empty state another band's, and moved the d states' centre up by up to 0.4 eV and the anion's p down by up to 0.6 in the five where those were compared, while another choice of orbitals often changes a share by 10 to 60% of itself."}, "notes": ["Our DFT code projects the states on free atoms' orbitals, made orthogonal by Löwdin's method, and our own script averages over energy, so counts and shares are approximate.", "A shell's centre is the mean energy of the middle 80% of its filled states, over all its element's atoms, and its marks are the means around their 10% and 90% points. Its count includes its share of the bonds, so a formally empty shell has one too.", "What a shell has below the lowest energy that is counted, as in the 2s bands of N, O and F, is left out, so its count can be short.", "Energies are from the valence-band top, and states are counted down to −12 eV. A shell may have gaps between its marks, so its centre is a mean and needn't be a level. Weight in a distant band can pull a mark far out, and the centre too.", "The U lowers the filled states of the shell that it acts on and raises the empty ones, so these figures depend on its size.", "The shares of the highest filled and the lowest empty state are means over any states that are degenerate with them. Those within 0.3 eV can differ, since a flatter band nearby can outweigh that state.", "The rest of the states lies in shells that aren't named, such as most elements' outer s, or in no orbital, as between the atoms. Most metals' empty p shells aren't projected on, so their neighbours' counts and shares take in part of that weight.", "The remaining notes are on the crystal's structure and ground state.", "In our tests on ten oxides and oxychlorides of divalent Cu, the gap in r²SCAN with a U missed measured ones by 0.4 eV on average, and was from 1.0 too narrow to 0.4 too wide.", "r²SCAN+U can choose the wrong magnetic order, or give one to a crystal that really has none."], "caution": "The crystal's structure or ground state is in some doubt; see the notes after the results.", "values": {"filled_shells": {"Cu 3d": {"electrons_per_atom": 9.2, "centre_eV": -3.81, "lower_mark_eV": -6.0, "upper_mark_eV": -2.0}, "Cr 3d": {"electrons_per_atom": 3.9, "centre_eV": -4.48, "lower_mark_eV": -6.6, "upper_mark_eV": -1.2}, "O 2p": {"electrons_per_atom": 4.8, "centre_eV": -3.96, "lower_mark_eV": -6.3, "upper_mark_eV": -1.7}}, "shares_within_0.3_eV_of_the_valence_band_top_percent": {"O 2p": 46, "Cr 3d": 43, "Cu 3d": 7, "the rest": 4}, "shares_within_0.3_eV_of_the_conduction_band_bottom_percent": {"Cr 3d": 49, "O 2p": 32, "Cu 3d": 12, "the rest": 6}, "shares_of_the_highest_filled_state_percent": {"O 2p": 50, "Cr 3d": 47, "the rest": 3}, "shares_of_the_lowest_empty_state_percent": {"Cr 3d": 47, "O 2p": 26, "Cu 3d": 19, "the rest": 7}}, "structure": {"cell": {"a": 3.656, "b": 5.006, "c": 6.4, "alpha": 77.82, "beta": 86.59, "gamma": 74.23}, "sites": [["Cu", "1a", 0, 0, 0], ["Cr", "2i", 0.214, 0.529, 0.6777], ["O", "2i", 0.1003, 0.8343, 0.7425], ["O", "2i", 0.2557, 0.516, 0.3854], ["O", "2i", 0.3098, 0.252, 0.8844]], "relaxed_in": "r²SCAN+U (U = 3 eV on Cu and 1 eV on Cr)", "starting_structure": "a guess, made by putting other elements into another crystal's structure, and relaxing or resizing it with learned potentials"}, "ground_state": {"method": "r²SCAN+U", "program": "our DFT code", "energy_above_hull_meV_per_atom": 88, "magnetic_order": "antiferromagnetic", "kind_of_order_is_decided_in_this_method": false}, "notes_on_the_results": {"notes": ["The remaining notes are on the crystal's structure and ground state.", "The magnetic order is undecided, since the lowest states are too close to rank with confidence.", "The electrons with a U may settle in several states, and this is the lowest that a search found in this cell."]}, "run_times": {"this_property": ["Our DFT code, r²SCAN+U single point with density of states (18 atoms, 160 k-points, 896-point k-mesh for the density of states, spin-polarised): 86 s on 16 vCPUs (AMD EPYC)."]}}